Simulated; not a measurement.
{"step": "CCHCHCHCC* → CCCHCHCC* + H*", "face": "Ir(100)", "about": "Part of a network of reactions for the thermal atomic layer deposition of Ir on itself. The slab was cut from the crystal at rev-vdW-DF2's lattice (a = 3.859 Å), and is 7.7 Å thick, with its lowest 60% of atoms held. In rev-vdW-DF2 its surface energy is 22% above that of the lowest face that was tried, (111). In rev-vdW-DF2's tests of this slab with Cl, CO and an adatom, a finer k-mesh than the energies' moved an energy of adsorption by up to 0.009 eV (0.5%), a wider cell (where the site was the same) by 0.02 eV (0.9%), and more held layers by 0.06 eV (3.3%), where the percentages are of those energies' mean size. This face is as it was cut. A real clean Ir(100) takes on a denser, nearly hexagonal top layer, which many adsorbates undo, and which wasn't calculated.", "method": "Plane-wave PAW DFT in our DFT code. rev-vdW-DF2 made the structures and vibrations, from starts that learned potentials proposed, and r²SCAN+rVV10, optB88-vdW and RPBE are single points on those structures. optB88-vdW is close kin to rev-vdW-DF2, so their agreement shows little, and RPBE has no dispersion, so it binds large fragments too weakly. A star marks what is adsorbed. Each fragment is alone in its cell on a clean face, where a film that grows is crowded and rough. Energies are electronic, with no zero-point energy unless they say so. The slab is Ir80, with its lowest 48 atoms held, in a cell of 1.19 nm² by 25 Å, with a dipole correction. Its k-mesh is 2×2 shifted for structures and 3×3 shifted for energies, which are extrapolated from a Gaussian smearing of 0.2 eV. Each energy had a search for lower electronic states. rev-vdW-DF2's also tested for a magnet, and the other methods have spin only where it found one. Wavenumbers are with the slab held still, so by the reduced mass the stretch of a bond to one of its atoms is too low, by up to about half where that atom is much the lighter. Reactants and products are each at their lowest found, and apart, from runs that aren't among those timed here. Atoms count as bonded within 1.22 times the sum of their covalent radii plus 0.1 Å, and hollows of different stacking aren't told apart.", "search": "The learned potential PET-MAD began 18 scans and 40 guesses with the bonds half made, and refined the lowest, which it also tried at 24 other places. Another learned potential climbed from 32 copies of the lowest tops. DFT tried 2 of the lowest paths, and a lower one may exist. Moves between sites and conformers are taken to be faster than the step. One calculator jumped between all these structures, which is the likely cause of any warning on its trajectory's energy.", "known_errors": ["Against 15 barriers of small molecules on Ru, Rh, Ir and NiAl, derived from measurements (three are those of functionals that match molecular beams, one of them RPBE), the mean absolute error was 0.41 eV (46% of the mean size) in rev-vdW-DF2, 0.50 (55%) in r²SCAN+rVV10, 0.35 (39%) in optB88-vdW and 0.16 (18%) in RPBE. On average rev-vdW-DF2 put the 7 from the gas 0.56 eV (77%) too low, the 5 splittings on the surface 0.29 eV (31%) too low and the 3 recombinations 0.28 eV (22%) too high. In rev-vdW-DF2, 29 differences between them of over 0.2 eV (0.87 on average) were 58% off, and 86% had the right sign. So rev-vdW-DF2 missed our pass mark (0.2 eV and 25%, with differences under 50% off and 85% right in sign). RPBE met it. Trends between faces are barely tested. No measured case had a halogen, a precursor or a large ligand, or was on Mo or a silicide.", "A random 162 steps were searched again on PET-MAD alone, about three times as hard and from another seed. In rev-vdW-DF2 its top was over 0.1 eV lower (about 14% of a typical barrier) in 24, and that much higher in 11. Only 10 of the lower ones were converged saddles that lead to the products, and those were at most 0.5 eV lower.", "As a test of the program alone, VASP made r²SCAN+rVV10 single points on the same structures for 1099 steps of smaller fragments without spin. Its barriers differed from our DFT code's by a mean 0.004 eV (0.6% of their mean size), and by at most 0.03."], "outcome": "The top is a saddle that was converged on DFT's forces, with a negative curvature along its mode. DFT relaxations from its two sides gave the structures before and after it. Those could stop at 0.05 eV/Å, so either may be a shelf and no true minimum.", "top_above_the_reactants_eV": {"rev-vdW-DF2": 0.49, "r²SCAN+rVV10": 0.42, "optB88-vdW": 0.53, "RPBE": 0.56, "range": "0.14 eV, 28% of their mean size (0.11 eV without RPBE)"}, "reaction_energy_eV": {"rev-vdW-DF2": -0.34, "r²SCAN+rVV10": -0.48, "optB88-vdW": -0.32, "RPBE": -0.27, "range": "0.21 eV, 60% of their mean size (0.16 eV without RPBE)", "signs": "agree"}, "rates": {"about": "By transition-state theory, at kT/h over the highest in free energy of the top and the two sides, with no tunnelling, diffusion or count of equivalent paths. Where two fragments meet, a constant is per site, and is to be multiplied by both coverages. The adsorbate's atoms vibrate harmonically on a rigid slab, with imaginary modes and those under 50 cm⁻¹ raised to that, which understates the entropy of what is loosely bound.", "°C": [200, 300, 400], "forward": {"rev-vdW-DF2_zero_point_change_to_the_top_eV": -0.12, "rev-vdW-DF2_prefactor_over_the_top_at_300_°C_per_s": "7.7e+12", "log10_rate_constant_per_s": {"rev-vdW-DF2": [8.9, 9.7, 10.2], "r²SCAN+rVV10": [9.7, 10.3, 10.7], "optB88-vdW": [8.5, 9.3, 9.9], "RPBE": [8.2, 9.0, 9.7], "range": [1.5, 1.3, 1.0], "range_without_RPBE": [1.2, 1.0, 0.8]}}, "backward": {"rev-vdW-DF2_zero_point_change_to_the_top_eV": 0.0, "rev-vdW-DF2_prefactor_over_the_top_at_300_°C_per_s": "6.9e+12", "log10_rate_constant_per_s": {"rev-vdW-DF2": [4.0, 5.6, 6.7], "r²SCAN+rVV10": [3.2, 5.0, 6.1], "optB88-vdW": [3.9, 5.5, 6.6], "RPBE": [4.0, 5.6, 6.7], "range": [0.8, 0.6, 0.6], "range_without_RPBE": [0.8, 0.6, 0.6]}}}, "in_rev-vdW-DF2": {"apart": {"CCHCHCHCC*": "C to 3 Ir; C to 2 Ir; C to 1 Ir (×3); C to 4 Ir", "CCCHCHCC*": "C to 3 Ir (×2); C to 2 Ir (×2); C to 1 Ir (×2)", "H*": "H to 2 Ir"}, "along_the_path": {"before": {"eV_against_the_top_on_the_structures_mesh": -0.47, "parting_C7–H8_Å": 1.1, "bonded": "C to 3 Ir; C to 2 Ir; C to 1 Ir (×3); C to 4 Ir"}, "top": {"eV_against_the_top_on_the_structures_mesh": 0.0, "parting_C7–H8_Å": 1.41, "bonded": "C to 3 Ir; C to 2 Ir (×3); C to 1 Ir (×2); H to 1 Ir"}, "after": {"eV_against_the_top_on_the_structures_mesh": -0.71, "parting_C7–H8_Å": 2.79, "bonded": "C to 3 Ir; C to 2 Ir (×3); C to 1 Ir (×2); H to 2 Ir"}}, "at_the_top": {"bonds_to_the_slab_Å": {"C1–Ir(s)": [2.03, 2.04, 2.47], "C2–Ir(s)": [2.02, 2.16], "C3–Ir(s)": [2.22], "C5–Ir(s)": [2.19], "C7–Ir(s)": [2.11, 2.17], "H8–Ir(s)": [1.69], "C9–Ir(s)": [2.0, 2.02]}, "own_bonds_Å": {"C1–C2": 1.43, "C2–C3": 1.44, "C3–H4": 1.1, "C3–C5": 1.49, "C5–H6": 1.09, "C5–C7": 1.46, "C7–C9": 1.44}, "bader_charge_e": -0.95, "bader_charges_e": {"C1": -0.31, "C2": -0.25, "C3": -0.04, "H4": 0.08, "C5": -0.04, "H6": 0.08, "C7": -0.23, "H8": 0.05, "C9": -0.29}, "work_function_eV": {"clean": 5.81, "with_it": 5.12}, "d_band_centre_of_the_bonded_atoms_when_clean_eV": -2.02, "largest_move_of_a_slab_atom_Å": 0.21, "wavenumbers_cm-1": "673i 196 283 316 369 398 420 442 462 501 529 555 582 656 732 815 867 880 1004 1086 1215 1246 1318 1364 1838 3033 3050", "structure_Å": "C1 0.00 0.00 1.18; C2 -0.07 -1.39 1.52; C3 0.89 -2.28 2.13; H4 1.57 -1.83 2.86; C5 0.94 -3.76 2.11; H6 1.67 -4.19 2.81; C7 -0.04 -4.69 1.57; H8 -1.36 -4.23 1.79; C9 0.06 -6.08 1.21; Ir(s) -1.44 -1.66 0.06; Ir(s) -1.34 1.08 0.10; Ir(s) 1.38 1.07 0.11; Ir(s) 1.52 -1.66 0.08; Ir(s) 1.49 -4.34 0.07; Ir(s) -1.52 -4.32 0.10; Ir(s) -1.33 -7.06 0.12; Ir(s) 1.40 -7.09 0.12"}}, "run_times": ["a search for a fragment's poses with the learned potential PET-MAD (89 atoms): 832 s on 16 vCPUs (Intel Xeon).", "a search for a step's saddles with the learned potential PET-MAD (89 atoms): 1,528 s on 16 vCPUs (AMD EPYC).", "rev-vdW-DF2 search for a saddle and its ends in our DFT code, with the learned potential PET-MAD choosing the steps (89 atoms): 1,676 s on 16 vCPUs (Intel Xeon).", "rev-vdW-DF2 relaxation of a slab in our DFT code (80 atoms): 58 s on 16 vCPUs (Intel Xeon).", "rev-vdW-DF2 single point on a slab in our DFT code, with a search for lower electronic states, 3 runs (80 to 89 atoms): 29 to 641 s each on 16 vCPUs (AMD EPYC).", "r²SCAN+rVV10 single point on a slab in our DFT code, with a search for lower electronic states, 2 runs (80 to 89 atoms): 193 to 278 s each on 16 vCPUs (AMD EPYC).", "optB88-vdW single point on a slab in our DFT code, with a search for lower electronic states, 2 runs (80 to 89 atoms): 49 to 162 s each on 16 vCPUs (AMD EPYC, Intel Xeon).", "RPBE single point on a slab in our DFT code, with a search for lower electronic states, 2 runs (80 to 89 atoms): 56 to 120 s each on 16 vCPUs (AMD EPYC, Intel Xeon).", "searches for saddles and their ends with a learned potential, and not DFT (89 atoms): 24 s on one shared H100.", "rev-vdW-DF2 force constants of an adsorbate by finite differences in our DFT code, 2 runs (89 atoms): 706 to 729 s each on 16 vCPUs (AMD EPYC, Intel Xeon)."]}